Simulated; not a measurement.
{"formula": "MgGeI4", "space_group": "C2/m", "property": "Bader charges", "method": {"name": "r²SCAN+rVV10, with Bader's analysis of the density", "program": "our DFT code", "known_error": "In our tests on over 100 crystals, our DFT code's and VASP's mean charges of an element differed by 0.01 e in the median, and by about 0.3 e at most, in perchlorates, where our DFT code's match a calculation with all the electrons."}, "notes": ["Sites are numbered by element in the order of the structure's list, and are given only where an element's atoms differ by 0.05 e or more.", "A Bader charge is not an oxidation state: in a salt it's usually smaller, and in an alloy it also counts how the atoms share the space.", "Our own script averages the atoms' charges, and gives any maximum of the density on a bond between two like atoms of a non-metal or metalloid to those atoms.", "The values leave out spin–orbit coupling.", "The remaining notes are on the crystal's structure and ground state.", "The gap of a halide in r²SCAN+rVV10 is typically 25 to 35% too narrow, by our tests.", "With spin–orbit coupling a gap in r²SCAN+rVV10 is usually too narrow, so it needn't be nearer the real one than the gap without."], "values": {"mean_charges_e": {"Mg": 1.68, "Ge": 0.75, "I": -0.61}, "charges_of_unlike_sites_e": {"I1": -0.53, "I2": -0.69}, "mean_basin_volumes_Å3": {"Mg": 6.6, "Ge": 19.0, "I": 46.0}}, "structure": {"cell": {"a": 15.551, "b": 4.188, "c": 7.291, "beta": 117.81}, "sites": [["Mg", "2a", 0, 0, 0], ["Ge", "2d", 0, 0.5, 0.5], ["I", "4i", 0.1247, 0, 0.7985], ["I", "4i", 0.3775, 0, 0.7173]], "relaxed_in": "r²SCAN+rVV10", "starting_structure": "a calculated one from the Alexandria database"}, "ground_state": {"method": "r²SCAN+rVV10", "program": "our DFT code", "energy_above_hull_meV_per_atom": 3, "magnetic_order": "none"}, "run_times": {"this_property": ["Our DFT code, r²SCAN+rVV10 single point with Bader charges (6 atoms, 200 k-points): 13 s on 4 vCPUs (AMD EPYC)."]}}